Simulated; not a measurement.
{"formula": "Cu", "space_group": "Fm-3m", "property": "relaxed structure and ground state", "method": {"name": "r²SCAN", "program": "dft", "in_general": "The crystal is relaxed with density functional theory in a plane-wave PAW code, using r²SCAN, a meta-GGA functional, with spin. DFT starts from a learned potential's guess (PET-MAD or PET-OMat) where that lies near the starting structure, and from the starting structure too where the guess goes far. A few collinear magnetic orders are tried wherever a moment survives, and the relaxation keeps the starting symmetry unless such an order lowers it. All this is at 0 K, for perfectly ordered crystals, without zero-point energy, spin–orbit coupling, a Hubbard U or long-range dispersion forces."}, "values": {"volume_Å3_per_atom": 11.44, "density_g_per_cm3": 9.22, "formation_energy_eV_per_atom": 0.0, "cohesive_energy_eV_per_atom": 3.89, "band_gap_eV": 0.0, "magnetic_order": "none"}, "structure": {"cell": {"a": 3.577}, "sites": [["Cu", "4a", 0, 0, 0]], "relaxed_in": "r²SCAN", "starting_structure": "a measured one from the Crystallography Open Database", "before_relaxation": {"space_group": "Fm-3m", "cell": {"a": 3.613}, "sites": [["Cu", "4a", 0, 0, 0]]}}, "measured": ["Measured at 293 K: a = 3.613 Å (Suh et al., Journal of Materials Science, 1988; COD 9013014). The relaxed volume is 3.0% smaller."], "notes_on_the_results": {"notes": ["Relaxed Cu: space group Fm-3m, 1 atom in the primitive cell, 11.44 Å³ per atom, 9.22 g/cm³", "Neighbours: Cu has 12 Cu at 2.53 Å [cuboctahedron].", "Formation energy: 0.000 eV per atom, from fcc Cu (space group Fm-3m).", "Magnetism: no moments. No lower state came from starting with parallel spins.", "Band gap (r²SCAN): none, so it is a metal. The density of states at the Fermi level, averaged over about 0.1 eV, is 0.28 per eV per atom."]}, "run_times": {"this_calculation": ["r²SCAN single point, 3 runs (1 atom): from 1 s (9×9×9 k-mesh, spin-polarised) to 3 s (17×17×17 k-mesh, spin-polarised, light settings) on 4 vCPUs (Intel Xeon), summing to 5 s.", "r²SCAN relaxation, 2 runs (1 atom): 4 s (20×20×20 k-mesh, 4 steps) and 4 s (26×26×26 k-mesh, 2 steps) on 4 vCPUs (Intel Xeon).", "r²SCAN single point with band energies (1 atom, 16×16×16 k-mesh, bands at 515 k-points): 2 s on 4 vCPUs (Intel Xeon).", "Together these used 60 vCPU-seconds."]}}